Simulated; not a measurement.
{"formula": "Na3La2YS6", "space_group": "C2/m", "property": "electric field gradients and quadrupole couplings", "method": {"name": "r²SCAN", "program": "dft", "known_error": "In our tests on 74 crystals, 83 quadrupole couplings of various elements lay typically 10% from the measured ones, and within 25% four times in five, though small ones can be far off."}, "notes": ["The gradients are for atoms at rest. Vzz is the tensor's principal value of largest size. A coupling is the size of eQVzz/h, for the isotope's tabulated quadrupole moment Q (Stone, IAEA, INDC(NDS)-0833, 2021). A site's number counts its element's sites in the structure's order.", "The remaining notes are on the crystal's structure and ground state.", "The gap in r²SCAN is typically 20 to 30% too narrow, by our tests."], "values": {"sites": {"Na1": {"Vzz_1e21_V_per_m2": 0.39, "asymmetry": 0.46, "Vzz_axis": "towards a neighbouring S", "isotope": "23Na", "quadrupole_coupling_size_MHz": 0.992, "highest_NQR_line_MHz": 0.513}, "Na2": {"Vzz_1e21_V_per_m2": -0.21, "asymmetry": 0.19, "Vzz_axis": "towards a neighbouring S", "isotope": "23Na", "quadrupole_coupling_size_MHz": 0.518, "highest_NQR_line_MHz": 0.261}, "La": {"Vzz_1e21_V_per_m2": 5.32, "asymmetry": 0.08, "isotope": "139La", "quadrupole_coupling_size_MHz": 26.5, "highest_NQR_line_MHz": 5.68}, "Y": {"Vzz_1e21_V_per_m2": 1.24, "asymmetry": 0.38}, "S1": {"Vzz_1e21_V_per_m2": 1.06, "asymmetry": 0.01, "isotope": "33S", "quadrupole_coupling_size_MHz": 1.77, "highest_NQR_line_MHz": 0.887}, "S2": {"Vzz_1e21_V_per_m2": 1.09, "asymmetry": 0.15, "isotope": "33S", "quadrupole_coupling_size_MHz": 1.83, "highest_NQR_line_MHz": 0.919}}}, "structure": {"cell": {"a": 7.175, "b": 12.431, "c": 7.041, "beta": 109.87}, "sites": [["Na", "2a", 0, 0, 0], ["Na", "4g", 0, 0.335, 0], ["La", "4h", 0, 0.1667, 0.5], ["Y", "2d", 0, 0.5, 0.5], ["S", "4i", 0.2565, 0, 0.732], ["S", "8j", 0.2386, 0.3395, 0.7345]], "relaxed_in": "r²SCAN", "starting_structure": "a calculated one from the Alexandria database"}, "ground_state": {"method": "r²SCAN", "program": "dft", "energy_above_hull_meV_per_atom": 7, "magnetic_order": "none"}, "run_times": {"this_property": ["r²SCAN single point with electric field gradients (12 atoms, 135 k-points): 24 s on 4 vCPUs (Intel Xeon)."]}}